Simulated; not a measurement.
{"formula": "YNi4Ga", "space_group": "P-6m2", "property": "optical response and colour of a metal", "method": {"name": "r²SCAN", "program": "dft", "known_error": "In our tests on 21 metals, its reflectance near 633 nm missed the measured one by 4 percentage points in the median, but by 19 to 28 in copper, TiN and AuAl₂, and in an earlier test by 38 in VN."}, "notes": ["The spectrum is that of independent particles, without local fields or spin–orbit coupling. The free electrons' damping isn't calculated, but taken as 0.1 eV. The transitions between bands are smeared by 0.1 eV, and their lifetimes, which would smooth peaks and dips, are left out.", "A reflectance is a flat surface's at normal incidence, and the colour is that of its mirror reflection in daylight. They and ε are means over polarisations. The film is free-standing and has that mean ε, and the sunlight is AM1.5G. The sphere is far smaller than the wavelength, and a value for a range is a mean over photon energy.", "The lowest plasmon is taken as the first energy at which ε₁ rises through zero with an ε₂ under 2, or under 5 if that zero is sharp. The strongest peak of energy loss can lie far higher. Over 8 eV ε₁ often grazes zero, so the plasmon can be many eV wide, and another zero could have counted. Its energy hasn't been tested against measurement."], "values": {"unscreened_plasma_energy_of_free_electrons_eV": 3.46, "least_unscreened_plasma_energy_over_polarisations_eV": 2.74, "polarisation_of_plasmon_and_onset": "along c", "lowest_plasmon_eV": 14.45, "interband_onset_eV": null, "reflectance_percent": {"450 nm": 55, "550 nm": 61, "633 nm": 65, "650 nm": 65}, "permittivity_at_633_nm": {"ε1": -9.6, "ε2": 20}, "interband_ε2": {"0.5 eV": 110, "0.75 eV": 61, "1 eV": 46, "1.25 eV": 34, "1.5 eV": 31, "2 eV": 19, "3 eV": 10, "5 eV": 6.7}, "plasmonic_quality_−ε1/ε2_at_633_nm": 0.47, "colour_CIELAB": {"L*": 82, "a*": 2, "b*": 7, "C*": 8}, "sunlight_absorbed_by_an_opaque_piece_percent": 36, "daylight_through_a_10_nm_film_percent": 27, "width_of_hyperbolic_range_eV": 0.0, "absorption_of_a_small_sphere_in_water_um2_per_um3": {"400 to 700 nm": 20, "700 to 1350 nm": 4.2}, "mean_interband_ε2_from_800_to_2500_nm": 51}, "structure": {"cell": {"a": 5.005, "c": 3.837}, "sites": [["Y", "1a", 0, 0, 0], ["Ni", "1c", "1/3", "2/3", 0], ["Ni", "3k", 0.4971, 0.5029, 0.5], ["Ga", "1e", "2/3", "1/3", 0]], "relaxed_in": "r²SCAN", "starting_structure": "a guess, made by putting other elements into another crystal's structure, and relaxing or resizing it with learned potentials"}, "ground_state": {"method": "r²SCAN", "program": "dft", "energy_above_hull_meV_per_atom": 42, "magnetic_order": "none"}, "notes_on_the_results": {"notes": ["The free electrons' plasma energy is 3.46 eV (2.7 across c and 4.6 along c). The plasmon is given for light polarised along c, where the crystal conducts best. That polarisation's ε₁ first rises through zero at 6.95 eV, but with an ε₂ of 2.5 that is too damped to count as a plasmon. With such a loss a zero counts only if its width is under a fifth of its energy, and this one's width is 1.52 eV. The lowest zero that is sharp, or has little loss, is the plasmon at 14.45 eV.", "For light polarised along c, the ε₂ of the transitions between bands is already over 1 at 0.3 eV, the lowest energy that is looked at, so no onset is given. A clear window, in which it stays under 1 just above the plasmon, is looked for only where the plasmon lies under 5 eV.", "At 633 nm, depending on the polarisation, it reflects 63% across c and 69% along c, a contrast of 6 points.", "The absorption of a small sphere of it in water has no strong, clear peak between 0.5 and 5 eV, but rises to 81 μm² per μm³ by 5 eV. The sphere's plasmon needs ε₁ near −3.5 and a small ε₂.", "From 6.96 eV to 7.79 eV, ε₁ is negative for one polarisation and positive for another, and that is the widest of several such stretches. But to count as hyperbolic it has to be larger in size than ε₂ in both, and no such range is 0.05 eV wide. Within that stretch it comes nearest at 7.28 eV, where ε is −0.75 + 3.3i across c and 0.61 + 3.1i along c.", "The remaining notes are on the crystal's structure and ground state.", "The crystal lies 42 meV per atom above another structure of this formula, one built by analogy with a form of CeNi₄Ga, in space group Cmmm."]}, "run_times": {"this_property": ["r²SCAN single point with independent-particle optics (6 atoms, 891 k-points, 101 bands, k·p interpolation between the k-points): 2.3 min on 4 vCPUs (Intel Xeon)."]}}